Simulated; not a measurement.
{"formula": "Ti5Ga3", "space_group": "P6_3/mcm", "property": "magnetic ground state among collinear orders", "method": {"name": "r²SCAN", "program": "dft", "known_error": "On metals with no moment on V to Ni or in an f shell in our tests, it told rightly whether a magnet has a net moment or is an antiferromagnet in 4 of 7, gave moments to 7 of 18 that have no magnetic order, and made weak magnets' moments several times too large. Its competing phases and elements may have used one too. Put on one zero, their energies agreed within 0.13 meV per atom in nine of ten, but about one magnetic run in fifty ended in another state."}, "notes": ["The moments are spins alone, and a site's is that within a sphere whose radius is about 0.4 of its atom's shortest bond.", "A label such as Ti1 counts that element's sites, in the structure's order.", "A real form can lie above another if it is made at high pressure or temperature. DFT can also misrank two forms, as r²SCAN puts rutile above anatase, and hcp Co above bcc.", "r²SCAN can give a metal moments that are too large, or that the real one lacks, and can choose the wrong order."], "caution": "Some of these results are doubtful; see the notes after them.", "values": {"magnetic_order": "ferromagnetic", "kind_of_order_is_decided_in_this_method": true, "net_moment_μB_per_formula_unit": 1.77, "magnetisation_T": 0.16, "site_moments_μB": {"Ti1": 0.47, "Ti2": 0.15}, "spin_polarisation_at_fermi_level_percent": -44, "list_of_orders": [{"order": "parallel spins", "energy_meV_per_magnetic_atom": 0}, {"order": "spins opposed in none of the Ti1–Ti1 pairs at 2.65 Å, all of the Ti2–Ti2 pairs at 3.13 Å, none of the Ti1–Ti2 pairs at 3.23 Å and 1/3 of the Ti1–Ti1 pairs at 4.37 Å", "energy_meV_per_magnetic_atom": 7.2}, {"order": "spins opposed in none of the Ti1–Ti1 pairs at 2.65 Å, none of the Ti2–Ti2 pairs at 3.13 Å, half of the Ti1–Ti2 pairs at 3.23 Å and 2/3 of the Ti1–Ti1 pairs at 4.37 Å", "energy_meV_per_magnetic_atom": 7.6}]}, "structure": {"cell": {"a": 7.572, "c": 5.303}, "sites": [["Ti", "4d", "1/3", "2/3", 0], ["Ti", "6g", 0.239, 0, 0.25], ["Ga", "6g", 0.6059, 0, 0.25]], "relaxed_in": "r²SCAN", "starting_structure": "a calculated one from the Materials Project"}, "ground_state": {"method": "r²SCAN", "program": "dft", "energy_above_hull_meV_per_atom": 26}, "notes_on_the_results": {"notes": ["By their coarse meshes of k-points, the list's energies can be several meV off.", "The polarisation is averaged over about 0.1 eV, and is negative since it favours the minority spin.", "The crystal lies 26 meV per atom above another structure of this formula, one from the Materials Project in space group I4/mcm.", "This is the lowest state found from 13 collinear starts. The list's distances and energies, per magnetic atom, are from rougher runs with fewer k-points, on the structure relaxed from parallel spins. With the two compared states relaxed and with the full k-points, the best other state lies 7.3 meV per magnetic atom higher. The list leaves out further states, from +9.0 up. The atoms that count as magnetic here are 2/5 of the Ti."]}}